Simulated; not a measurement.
{"property": "hyperfine couplings of a paramagnetic defect, as ESR and ENDOR would see them", "host": "monoclinic HfO₂", "formula": "HfO2", "defect": "La on a site of Hf next to Nb on a site of Hf", "symbol": "La_Hf–Nb_Hf", "charge": 2, "spin_S": "1", "method": "Every coupling is calculated by DFT, and not measured, in the plane-wave PAW program VASP 6.6.1 (a patched build), with the tensors as in Szász, Hornos, Marsman and Gali (Phys. Rev. B 88, 075202). Each is under its method's name: the screened hybrid HSE06; DD-PBE0, an unscreened hybrid with a share of 1/ε∞ = 0.22 of exact exchange (with ε∞ from r²SCAN in our DFT code); the meta-GGA r²SCAN; or the GGA PBEsol. With less exact exchange a trapped carrier tends to spread further. The cell has 144 sites, on r²SCAN's lattice from our DFT code, with the Γ point alone, a cutoff of 400 eV and the PAW files Hf_sv, La_GW, Nb_sv and O. The starting structure and the spin came from an earlier search over sites, shapes and spins, in r²SCAN and HSE06 in our DFT code. HSE06 relaxed it at that spin, aiming at forces under 0.05 eV/Å. Each method was then made self-consistent at that one structure and spin, from HSE06's orbitals. The contact term includes VASP's perturbative term for the core's polarisation at Nb and O, which VASP finds with a GGA's potential in every method. It leaves out the frozen core's polarisation at Hf and La. No quadrupole coupling is given for La and Hf, as the field gradient there depends too much on the PAW file or on spin–orbit coupling. No zero-field splitting is given, since this method can't give one for spins on heavier atoms or on separate anions. The calculation is scalar-relativistic, with no spin–orbit coupling, and so has no g shift and no orbital term. It has no vibrations either. Nuclear spins, moments and abundances are from EasySpin's table, after Stone (IAEA INDC(NDS)-0658 and 0650).", "lab_check": "For nuclei other than transition-metal guests' own, the method passed its check against 73 measured couplings of 45 centres: HSE06's median error in a coupling's size was 7%, with 65 within 30%. DD-PBE0's was 7%, r²SCAN's 10% and PBEsol's 19%. HSE06's median error in 16 measured quadrupole couplings' sizes was 8%, and 58 of 71 centres had the point group of their source's model. Signs weren't checked, and many of the measured values were read from abstracts or from others' tables. Another 8 measured centres have no finished calculation.", "known_error": "In tests in HSE06 on a few centres, the largest coupling of the atom with the most spin changed by up to 7% in a cell twice as large (5 centres, in SiC, AlN, Si₃N₄ and HfO₂), by up to 3% with a higher cutoff and finer grids (9 centres), and by under 1% when relaxed further (10). In the first two of those tests, weaker couplings changed by up to 11% and 6%. All of those were at the Γ point. For five more centres in smaller cells of InGaZnO₄, In₂O₃ and ZnO, three of them at a mean-value point, the higher cutoff and finer grids changed none by over 4%. In narrower gaps the spin reaches further, and the errors are larger: for Se⁺ in Si, in PBEsol, 512 sites on a mesh changed the nearest Si's coupling by about 20%, and a weaker one by over a factor of two. Each PAW file was tested on a few small radicals or free ions, against all-electron X2C in PySCF in the same functional, with the coupling's operator by our own code. Each isotope below has VASP's error in a for the worst test with s-like spin, and for the worst with pure p or d spin, whose a comes from polarisation alone, where there was such a test. Those errors are percentages of the all-electron HSE06 value, and a positive one lies on the side away from zero. With p or d spin, much of r²SCAN's and PBEsol's difference from HSE06 in a is this error in the core's treatment, so b and the atoms' spins compare the functionals more fairly. The field gradients weren't tested in that way. Quadrupole couplings of B, Zn, Ga, Ge and In may be somewhat off. Searching 61 defects again, with three times the random moves, found a lower state at 7 of their 183 stable charges (4%).", "definitions": "Couplings are for H = S·A·I, with the state's whole spin S, and include the sign of the isotope's magnetic moment. The isotropic part a is the contact term. The axial part b is half of the dipolar principal value of largest size, so an axial tensor has a + 2b along its axis and a − b across it. At g = 2, 28.0 MHz splits a line by 1 mT. Vzz is the electric field gradient's principal value of largest size, and η is |Vxx − Vyy|/|Vzz|. In the methods other than HSE06, b and Vzz are from the principal values whose axes lie nearest to HSE06's. An atom's spin is the net spin, in electrons, of all the space that is nearer to it than to any other atom, so a vacancy's is shared among its neighbours. The parts by angular momentum are those within its PAW sphere, which misses much of a diffuse orbital and can take in some of a neighbour's. Places are in Å from the defect's middle. They and the axes are in the Cartesian frame of the primitive cell below. A small v is a vacancy.", "structure_in_HSE06": {"in_words": "One La lies on a 7-fold site of Hf, with 7 O at 2.31 to 2.43 Å. One Nb lies on a 7-fold site of Hf, with 7 O at 1.87 to 2.27 Å. Those two atoms are 3.98 Å apart.", "atoms_as_element_x_y_z_spin": ["La -1.40 -1.41 0.18 0.03", "Nb 1.40 1.41 -0.18 0.00", "O -0.17 0.44 -0.48 0.00", "O 0.26 2.83 0.49 0.00", "O 2.92 2.43 -1.12 0.00", "O 2.03 -0.01 1.17 0.00", "O 0.71 2.01 -2.07 0.00", "O 2.50 2.41 1.44 0.00", "O 2.44 -0.20 -1.39 0.00", "O 0.70 -2.35 0.64 0.46", "O -0.70 -0.60 2.28 0.01", "O -2.41 -2.89 -1.36 0.06", "O -2.71 -2.95 1.49 0.00", "O -2.61 -0.14 -1.49 0.01", "O -3.13 -0.11 1.28 0.01", "O -4.65 -3.10 -2.07 0.81", "O 2.57 -2.72 1.51 0.48"]}, "spin_on_all_atoms_by_element": {"HSE06": {"Hf": -0.07, "La": 0.03, "Nb": 0.0, "O": 2.04}, "DD-PBE0": {"Hf": -0.07, "La": 0.03, "Nb": 0.0, "O": 2.04}, "r²SCAN": {"Hf": -0.07, "La": 0.03, "Nb": 0.0, "O": 2.04}, "PBEsol": {"Hf": -0.06, "La": 0.03, "Nb": 0.0, "O": 2.03}}, "isotopes": {"¹³⁹La": {"I": "7/2", "γ/2π_MHz/T": 6.061, "Q_barn": 0.2, "natural_abundance_percent": 99.91, "tests_on_radicals": {"with pure d spin": "none", "with s-like spin": {"all_electron_a_in_HSE06_MHz": 2920, "VASP's_error_percent": {"HSE06": -8, "r²SCAN": -11, "PBEsol": -17}}, "VASP's_error_in_b_in_HSE06_percent": -2}}, "⁹³Nb": {"I": "9/2", "γ/2π_MHz/T": 10.452, "Q_barn": -0.32, "natural_abundance_percent": 100.0, "tests_on_radicals": {"with pure d spin": {"all_electron_a_in_HSE06_MHz": -672, "VASP's_error_percent": {"HSE06": -18, "r²SCAN": -32, "PBEsol": -20}}}}, "¹⁷O": {"I": "5/2", "γ/2π_MHz/T": -5.774, "Q_barn": -0.0256, "natural_abundance_percent": 0.038, "tests_on_radicals": {"with s-like spin": {"all_electron_a_in_HSE06_MHz": -275, "VASP's_error_percent": {"HSE06": 3, "r²SCAN": 15, "PBEsol": 6}}, "with pure p spin": {"all_electron_a_in_HSE06_MHz": -58.8, "VASP's_error_percent": {"HSE06": 5, "r²SCAN": 69, "PBEsol": 19}}, "VASP's_error_in_b_in_HSE06_percent": 2}}, "¹⁷⁷Hf": {"I": "7/2", "γ/2π_MHz/T": 1.728, "Q_barn": 3.37, "natural_abundance_percent": 18.6, "tests_on_radicals": {"with pure d spin": "none", "with s-like spin": {"all_electron_a_in_HSE06_MHz": 511, "VASP's_error_percent": {"HSE06": 10, "r²SCAN": 10, "PBEsol": 12}}, "VASP's_error_in_b_in_HSE06_percent": -7}}}, "about_the_shells": "No symmetry was imposed on the runs. The approximate point group has those of the crystal's operations that keep the nearby atoms within 0.07 Å (0.2 Å in a flexible network, if its bonds match), and the main spins and their couplings within 15%, in HSE06 or on a mesh if one was run. Spins and tensors are averaged over it, since the supercell and its k-point often have less symmetry than the defect. Where they split like nuclei by more than that, the group found is too low. A shell is the nuclei of one element that lie about as far from the defect's middle and whose principal values match within about 5% of the largest, by symmetry or by chance. Its values are their mean, and its place, neighbours and axis are those of one of them. Only the defect's own atoms, those with the most spin and the most strongly coupled are given, and none that lies nearly as close to the defect's image in the next cell. The values are for one frozen structure, whose spin can be gathered on fewer atoms than ESR finds. A real centre that hops or tunnels between like distortions shows their average, and one on another of the host's sites may differ.", "approximate_point_group": "C1", "shells": [{"nucleus": "¹³⁹La", "count": 1, "role": "the defect's own", "place_Å": "-1.40 -1.41 0.18", "from_the_nearest_atom_with_the_most_spin_Å": 4.3, "neighbours": "7 O at 2.31 to 2.43 Å", "spin_on_each_atom": {"HSE06": 0.026, "DD-PBE0": 0.026, "r²SCAN": 0.029, "PBEsol": 0.032}, "spin_in_its_sphere_in_HSE06": {"s": 0.004, "p": 0.017, "d": 0.004, "f": 0.003}, "isotropic_a_MHz": {"HSE06": 67.2, "DD-PBE0": 66.8, "r²SCAN": 76.7, "PBEsol": 52.5}, "axial_b_MHz": {"HSE06": 17.6, "DD-PBE0": 17.7, "r²SCAN": 18.9, "PBEsol": 20.3}, "principal_values_in_HSE06_MHz": [102, 53.3, 45.9], "axis_of_b_in_HSE06": "0.87 -0.44 0.24"}, {"nucleus": "⁹³Nb", "count": 1, "role": "the defect's own", "place_Å": "1.40 1.41 -0.18", "from_the_nearest_atom_with_the_most_spin_Å": 7.77, "neighbours": "7 O at 1.87 to 2.27 Å", "spin_on_each_atom": {"HSE06": 0.0, "DD-PBE0": 0.0, "r²SCAN": 0.0, "PBEsol": 0.0}, "isotropic_a_MHz": {"HSE06": -0.09, "DD-PBE0": -0.08, "r²SCAN": -0.11, "PBEsol": -0.39}, "core's_part_of_a_in_HSE06_MHz": 0.0, "axial_b_MHz": {"HSE06": 0.11, "DD-PBE0": 0.1, "r²SCAN": 0.09, "PBEsol": 0.07}, "principal_values_in_HSE06_MHz": [-0.23, -0.16, 0.12], "axis_of_b_in_HSE06": "0.06 0.97 -0.23", "quadrupole_coupling_eQVzz/h_MHz": {"HSE06": 74.2, "DD-PBE0": 74.2, "r²SCAN": 73.2, "PBEsol": 73.6}, "η_in_HSE06": 0.93}, {"nucleus": "¹⁷O", "count": 1, "role": "the one with the most spin in HSE06", "place_Å": "-4.65 -3.10 -2.07", "neighbours": "3 Hf at 2.13 to 2.29 Å and 1 O at 2.36 Å", "spin_on_each_atom": {"HSE06": 0.809, "DD-PBE0": 0.79, "r²SCAN": 0.679, "PBEsol": 0.499}, "spin_in_its_sphere_in_HSE06": {"s": 0.012, "p": 0.649}, "isotropic_a_MHz": {"HSE06": -22.5, "DD-PBE0": -21.1, "r²SCAN": -40.8, "PBEsol": -9.56}, "core's_part_of_a_in_HSE06_MHz": 51.3, "axial_b_MHz": {"HSE06": -60.4, "DD-PBE0": -59.2, "r²SCAN": -51.5, "PBEsol": -36.6}, "principal_values_in_HSE06_MHz": [-143, 38.0, 37.7], "axis_of_b_in_HSE06": "0.68 -0.65 -0.34", "quadrupole_coupling_eQVzz/h_MHz": {"HSE06": -14.2, "DD-PBE0": -13.8, "r²SCAN": -11.7, "PBEsol": -7.71}, "η_in_HSE06": 0.18}, {"nucleus": "¹⁷O", "count": 1, "place_Å": "2.57 -2.72 1.51", "from_the_nearest_atom_with_the_most_spin_Å": 8.06, "neighbours": "1 O at 2.09 Å and 4 Hf at 2.20 to 2.51 Å", "spin_on_each_atom": {"HSE06": 0.482, "DD-PBE0": 0.478, "r²SCAN": 0.454, "PBEsol": 0.414}, "spin_in_its_sphere_in_HSE06": {"s": 0.012, "p": 0.414}, "isotropic_a_MHz": {"HSE06": -37.3, "DD-PBE0": -35.6, "r²SCAN": -47.5, "PBEsol": -26.0}, "core's_part_of_a_in_HSE06_MHz": 33.7, "axial_b_MHz": {"HSE06": -39.3, "DD-PBE0": -38.9, "r²SCAN": -37.0, "PBEsol": -32.6}, "principal_values_in_HSE06_MHz": [-116, 2.25, 1.73], "axis_of_b_in_HSE06": "0.88 -0.01 0.47", "quadrupole_coupling_eQVzz/h_MHz": {"HSE06": -7.49, "DD-PBE0": -7.41, "r²SCAN": -6.8, "PBEsol": -5.84}, "η_in_HSE06": 0.04}, {"nucleus": "¹⁷O", "count": 1, "place_Å": "0.70 -2.35 0.64", "from_the_nearest_atom_with_the_most_spin_Å": 6.05, "neighbours": "2 Hf at 2.04 to 2.09 Å, 1 O at 2.09 Å and 1 La at 2.35 Å", "spin_on_each_atom": {"HSE06": 0.46, "DD-PBE0": 0.456, "r²SCAN": 0.438, "PBEsol": 0.404}, "spin_in_its_sphere_in_HSE06": {"s": 0.01, "p": 0.402}, "isotropic_a_MHz": {"HSE06": -29.4, "DD-PBE0": -27.8, "r²SCAN": -39.0, "PBEsol": -18.8}, "core's_part_of_a_in_HSE06_MHz": 32.9, "axial_b_MHz": {"HSE06": -38.3, "DD-PBE0": -38.0, "r²SCAN": -36.7, "PBEsol": -32.5}, "principal_values_in_HSE06_MHz": [-106, 9.27, 8.57], "axis_of_b_in_HSE06": "0.91 -0.17 0.37", "quadrupole_coupling_eQVzz/h_MHz": {"HSE06": -7.59, "DD-PBE0": -7.5, "r²SCAN": -6.93, "PBEsol": -6.06}, "η_in_HSE06": 0.33}, {"nucleus": "¹⁷O", "count": 1, "place_Å": "-2.41 -2.89 -1.36", "from_the_nearest_atom_with_the_most_spin_Å": 2.36, "neighbours": "3 Hf at 2.13 to 2.16 Å, 1 O at 2.36 Å and 1 La at 2.37 Å", "spin_on_each_atom": {"HSE06": 0.058, "DD-PBE0": 0.061, "r²SCAN": 0.072, "PBEsol": 0.07}, "spin_in_its_sphere_in_HSE06": {"s": 0.001, "p": 0.053}, "isotropic_a_MHz": {"HSE06": -3.66, "DD-PBE0": -3.49, "r²SCAN": -5.1, "PBEsol": -2.04}, "core's_part_of_a_in_HSE06_MHz": 4.4, "axial_b_MHz": {"HSE06": -5.34, "DD-PBE0": -5.62, "r²SCAN": -6.33, "PBEsol": -5.65}, "principal_values_in_HSE06_MHz": [-14.4, 1.77, 1.59], "axis_of_b_in_HSE06": "0.72 0.39 0.57", "quadrupole_coupling_eQVzz/h_MHz": {"HSE06": -0.63, "DD-PBE0": -0.59, "r²SCAN": -0.52, "PBEsol": -0.51}, "η_in_HSE06": 0.95}, {"nucleus": "¹⁷⁷Hf", "count": 1, "place_Å": "0.96 -1.66 2.59", "from_the_nearest_atom_with_the_most_spin_Å": 7.44, "neighbours": "7 O at 2.00 to 2.42 Å", "spin_on_each_atom": {"HSE06": -0.014, "DD-PBE0": -0.013, "r²SCAN": -0.013, "PBEsol": -0.009}, "spin_in_its_sphere_in_HSE06": {"s": -0.001, "d": -0.014}, "isotropic_a_MHz": {"HSE06": -12.6, "DD-PBE0": -12.0, "r²SCAN": -10.7, "PBEsol": -8.35}, "axial_b_MHz": {"HSE06": 0.51, "DD-PBE0": 0.52, "r²SCAN": 0.53, "PBEsol": 0.62}, "principal_values_in_HSE06_MHz": [-13.6, -12.6, -11.5]}, {"nucleus": "¹⁷⁷Hf", "count": 1, "place_Å": "1.42 -4.00 -0.32", "from_the_nearest_atom_with_the_most_spin_Å": 6.39, "neighbours": "7 O at 2.02 to 2.51 Å", "spin_on_each_atom": {"HSE06": -0.014, "DD-PBE0": -0.013, "r²SCAN": -0.012, "PBEsol": -0.009}, "spin_in_its_sphere_in_HSE06": {"s": -0.001, "p": -0.001, "d": -0.013}, "isotropic_a_MHz": {"HSE06": -10.9, "DD-PBE0": -10.4, "r²SCAN": -9.09, "PBEsol": -6.98}, "axial_b_MHz": {"HSE06": -0.47, "DD-PBE0": -0.45, "r²SCAN": -0.4, "PBEsol": -0.32}, "principal_values_in_HSE06_MHz": [-11.8, -10.6, -10.2], "axis_of_b_in_HSE06": "0.32 0.52 0.79"}], "agreement_between_methods": {"about": "Each is against HSE06. The overlap is 1 − Σ|s − s′|/Σ(|s| + |s′|) over all atoms, and is 1 where their spins are the same. The counts and the mean are over the shells above that have a principal value of 5 MHz or more in HSE06, and the mean is of the changes' sizes, in the principal value whose axis lies nearest to that of HSE06's largest. DD-PBE0 has nearly HSE06's share of exact exchange in this host, so their agreement is little test.", "DD-PBE0": {"overlap_of_the_atoms'_spins": 0.99, "shells_with_the_same_sign_of_a": "7 of 7", "same_strongest_shell": true, "mean_change_in_the_largest_principal_value_percent": 3}, "r²SCAN": {"overlap_of_the_atoms'_spins": 0.91, "shells_with_the_same_sign_of_a": "7 of 7", "same_strongest_shell": true, "mean_change_in_the_largest_principal_value_percent": 11}, "PBEsol": {"overlap_of_the_atoms'_spins": 0.79, "shells_with_the_same_sign_of_a": "7 of 7", "same_strongest_shell": false, "mean_change_in_the_largest_principal_value_percent": 24}}, "host_crystal": {"space_group": "P2_1/c", "primitive_cell_Å": ["5.1136 0.0000 -0.0068", "0.0000 5.1816 0.0000", "-0.8647 0.0000 5.2237"], "supercell_matrix": [[-1, 2, -1], [1, 2, 1], [2, -1, -1]], "nearest_image_Å": 12.4}, "run_times": ["a rough start in PBEsol or PBEsol+U, an HSE06 relaxation, and the couplings in HSE06 and then in the three other methods, in VASP (144 atoms): 10,504 s on 16 vCPUs (AMD EPYC)."]}